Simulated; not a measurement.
{"formula": "Y4FeAl", "space_group": "C2/m", "property": "relaxed structure and formation energy", "method": {"name": "r²SCAN", "program": "dft", "known_error": "On magnetic metals in our tests, it missed measured formation enthalpies by 0.08 eV per atom and volumes by 2% on average. Its competing phases and elements may have used any of our builds. Put on one zero, their energies agreed within 0.13 meV per atom in nine of ten, but about one magnetic run in fifty ended in another state."}, "notes": ["A learned potential took the relaxation's first steps, and DFT finished it. No distortion of lower symmetry was looked for, except any that an order of spins or orbitals brings, so the crystal may be unstable against one.", "The hull is built from a list of measured and predicted phases of these elements, in the same method. Most of those were relaxed by a learned potential and then loosely by DFT, which in a few left the potential's cell as it was.", "In our tests the cohesive energies of 22 transition metals missed by 0.4 eV per atom on average, and a compound carries its elements' errors in proportion.", "The states at the Fermi level are averaged over about 0.1 eV.", "A label such as Y1 counts that element's sites, in the structure's order.", "The formation energy is relative to hcp Y (ferromagnetic in r²SCAN, unlike the real metal; the moments lower that metal by about 40 meV per Y atom), ferromagnetic bcc Fe and fcc Al.", "Our list of phases has no other structure of this formula, so none was compared.", "r²SCAN puts the magnetic metals Cr, Fe and Co too low in energy beside many of their compounds, so one that has been made can seem unstable, most of all where that element is among its competing phases. In our tests, the formation energies of CoSb, Co₂P, Zr₂Co, HfCo₂, FeGe, FeSi and Cr₃Si lay about 0.1 to 0.2 eV per atom above measured ones, but those of Pt's alloys with Cr or Fe (CrPt₃, FePt, FePt₃ and Fe₃Pt) lay about as far below.", "r²SCAN can give a metal moments that are too large, or that the real one lacks, and can choose the wrong order."], "caution": "Some of these results are doubtful; see the notes after them.", "values": {"formation_energy_eV_per_atom": -0.084, "energy_above_hull_meV_per_atom": 87, "cohesive_energy_eV_per_atom": 4.21, "band_gap_eV": 0.0, "states_at_fermi_level_per_eV_per_atom": 0.69, "unenhanced_sommerfeld_coefficient_mJ_per_K2_per_mol_of_atoms": 1.62, "density_g_per_cm3": 4.61, "volume_Å3_per_atom": 26.3, "magnetic_order": "antiferromagnetic", "kind_of_order_is_decided_in_this_method": true, "net_moment_μB_per_formula_unit": 0.0, "dimensions_of_bonding": 3, "is_polar": false, "nearest_neighbours_Å": {"Fe–Fe": 2.18, "Y–Fe": 2.84, "Y–Al": 3.12}, "neighbours": {"Y1": "2 Fe at 2.84 Å (74° apart), 2 Al at 3.13 and 3.37 Å and 7 Y at 3.21 to 3.44 Å", "Y2": "2 Fe at 3.02 Å, 3 Al (1 at 3.18 and 2 at 3.49 Å) and 8 Y at 3.32 to 3.58 Å", "Y3": "2 Fe at 3.05 Å, 3 Al (1 at 3.12 and 2 at 3.69 Å) and 6 Y at 3.44 to 3.65 Å", "Y4": "2 Fe at 3.04 Å, 3 Al (2 at 3.28 and 1 at 3.43 Å) and 6 Y at 3.41 to 3.65 Å", "Fe": "1 Fe at 2.18 Å and 8 Y at 2.84 to 3.05 Å", "Al": "11 Y at 3.12 to 3.69 Å"}, "lowest_mixture_of_other_formulas": [{"formula": "Y2Al", "space_group": "Pnma", "share_of_atoms": 0.5, "formation_energy_eV_per_atom": -0.336, "structure_is_from": "the Materials Project"}, {"formula": "Y", "share_of_atoms": 0.29}, {"formula": "Y6Fe23", "space_group": "Fm-3m", "share_of_atoms": 0.21, "formation_energy_eV_per_atom": -0.017, "structure_is_from": "the Materials Project"}], "energy_above_that_mixture_meV_per_atom": 87}, "structure": {"cell": {"a": 16.527, "b": 5.607, "c": 7.661, "beta": 117.25}, "sites": [["Y", "4i", 0.0198, 0, 0.7257], ["Y", "4i", 0.1672, 0, 0.2163], ["Y", "4i", 0.3485, 0, 0.0833], ["Y", "4i", 0.384, 0, 0.5899], ["Fe", "4g", 0, 0.3055, 0], ["Al", "4i", 0.1915, 0, 0.6531]], "relaxed_in": "r²SCAN", "before_relaxation": {"source": "a calculated one from the Alexandria database", "space_group": "C2/c", "cell": {"a": 8.567, "b": 12.604, "c": 6.056, "beta": 106.86}, "sites": [["Y", "8f", 0.1066, 0.165, 0.0433], ["Y", "8f", 0.2122, 0.4212, 0.3965], ["Fe", "4e", 0, 0.0015, 0.25], ["Al", "4e", 0, 0.6258, 0.25]]}}, "notes_on_the_results": {"notes": ["The crystal's relaxation began in space group C2/c with 12 atoms in the primitive cell, and didn't keep that symmetry.", "The pattern of the opposed spins is in doubt, since the order that was lowest in rougher runs seems to lack a change of structure by which the ground state gained."]}, "run_times": {"relaxation_and_ground_state": ["The learned potential PET-OMat, first guess at the structure, which DFT may not use (12 atoms): 10 s on 4 vCPUs (AMD EPYC).", "r²SCAN single point (12 atoms, 30 k-points, spin-polarised): 21 s on 4 vCPUs (AMD EPYC).", "r²SCAN single point, 36 runs: from 8 s (12 atoms, 175 k-points, light settings) to 1.9 min (24 atoms, 80 k-points, spin-polarised, light settings) on 16 vCPUs, summing to 26 min.", "r²SCAN relaxation, 10 runs (spin-polarised): from 36 s (12 atoms, 144 k-points, 4 steps) to 4.3 min (24 atoms, 72 k-points, 20 steps) on 16 vCPUs (AMD EPYC), summing to 18 min.", "r²SCAN single point with band energies (24 atoms, 140 k-points, bands at 214 k-points, spin-polarised): 2.5 min on 16 vCPUs (AMD EPYC).", "Together these used 12 vCPU-hours."]}}